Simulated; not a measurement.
{"formula": "Er2Co3Ga9", "space_group": "Cmcm", "property": "orbital make-up of the electronic states", "method": {"name": "r²SCAN, with Löwdin's projections of the states", "program": "our DFT code", "known_error": "In our tests on 61 crystals, our DFT code and VASP agreed within 0.05 eV on a centre and 1 point on a share nine times in ten, but another choice of orbitals often changes a share by 10 to 60% of itself, and typically moves a centre by 0.1 eV, or by 0.3 for an early metal's d and 0.7 for a metal's p."}, "notes": ["Our DFT code projects the states on free atoms' orbitals, made orthogonal by Löwdin's method, and our own script averages over energy, so counts and shares are approximate.", "A shell's centre is the mean energy of the middle 80% of its filled states, over all its element's atoms, and its marks are the means around their 10% and 90% points. Its count includes its share of the bonds, so a formally empty shell has one too.", "Energies are from the Fermi level, and states are counted down to −12 eV, or −17 for Er 5d, Ga 4s and Ga 4p. A shell may have gaps between its marks, so its centre is a mean and needn't be a level. Weight in a distant band can pull a mark far out, and the centre too.", "Densities of states are of both spins, and are converged to about 5%, except beside narrow peaks and in dips. Those at the Fermi level are averaged over about 0.1 eV, so beside a steep edge they take in its tail.", "The rest of the states lies in shells that aren't named, such as most elements' outer s, or in no orbital, as between the atoms. Most metals' empty p shells aren't projected on, so their neighbours' counts and shares take in part of that weight.", "The d shell of Er is wide enough to take in part of the neighbours' states, so its weight in the filled states and at the Fermi level can be too high.", "The remaining notes are on the crystal's structure and ground state.", "Er is calculated as trivalent, with its 4f electrons held in the core, so their moment and levels are left out. Its PAW file is pslibrary's, regenerated with an added f projector that was set by agreement with VASP."], "structure": {"cell": {"a": 12.552, "b": 7.27, "c": 9.311}, "sites": [["Er", "8g", 0.1648, 0.1672, 0.25], ["Co", "4a", 0, 0, 0], ["Co", "8e", 0.3289, 0, 0], ["Ga", "4c", 0, 0.8784, 0.25], ["Ga", "8f", 0, 0.3348, 0.06], ["Ga", "8g", 0.1068, 0.5579, 0.25], ["Ga", "16h", 0.1665, 0.1675, 0.5708]], "relaxed_in": "r²SCAN", "starting_structure": "a calculated one from the Materials Project"}, "values": {"filled_shells": {"Er 5d": {"electrons_per_atom": 2.4, "centre_eV": -2.86, "lower_mark_eV": -7.3, "upper_mark_eV": -0.5}, "Co 3d": {"electrons_per_atom": 8.0, "centre_eV": -1.47, "lower_mark_eV": -3.1, "upper_mark_eV": -0.6}, "Ga 4s": {"electrons_per_atom": 1.0, "centre_eV": -6.7, "lower_mark_eV": -10.4, "upper_mark_eV": -2.7}, "Ga 4p": {"electrons_per_atom": 2.1, "centre_eV": -3.79, "lower_mark_eV": -8.8, "upper_mark_eV": -0.9}}, "states_at_the_fermi_level_per_eV_per_atom": 0.35, "mean_states_per_eV_per_atom_in_ranges_from_the_fermi_level": {"−1.5 to 0 eV": 0.95, "−0.3 to 0 eV": 0.46, "0 to 0.3 eV": 0.27, "0 to 1.5 eV": 0.29}, "shares_at_the_fermi_level_percent": {"Co 3d": 44, "Ga 4p": 30, "Er 5d": 19, "Ga 4s": 4, "the rest": 3}, "states_at_the_fermi_level_per_eV_per_atom_of_its_element": {"Er 5d": 0.45, "Co 3d": 0.72, "Ga 4s": 0.023, "Ga 4p": 0.16}}, "ground_state": {"method": "r²SCAN", "program": "our DFT code", "energy_above_hull_meV_per_atom": 0, "magnetic_order_without_4f_moments": "none"}, "notes_on_the_results": {"notes": ["Within 1.5 eV of the Fermi level the density of states, per eV and atom and averaged over about 0.1 eV, is highest (1.79) at −1.20 eV. It stays above half of that from −1.73 to −0.73 eV, which reaches beyond those 1.5 eV. Within 1.5 eV of the Fermi level it is lowest (0.071) at +0.75 eV."]}, "run_times": {"this_property": ["Our DFT code, r²SCAN single point with density of states (28 atoms, 144 k-points, 847-point k-mesh for the density of states): 2.8 min on 16 vCPUs (AMD EPYC)."]}}